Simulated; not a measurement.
{"formula": "WCo3", "space_group": "P6_3/mmc", "property": "dilute substitutional solute", "of": {"solute": "Te"}, "method": {"name": "r²SCAN supercell, relaxed in a fixed cell and corrected for its strain", "program": "dft", "known_error": "In pure non-magnetic metals, plain r²SCAN missed 22 measured heats of solution by 0.13 eV on average and up to 0.5, 32 changes of volume by 0.6 Å³ and up to 3.8, with transition metals' the worst, and 18 bindings with a vacancy by 0.07 eV and up to 0.2, and all three heats at saturation were 0.3 to 0.7 eV too high; no compound was checked; no magnet was checked in this functional."}, "notes": ["One atom of Te took the place of one of W or Co in an antiferromagnetic supercell of 64 atoms that repeats every 9.7 Å, and the atoms were relaxed in the fixed cell. Each of three unlike sites was calculated.", "The values leave out spin–orbit coupling.", "The remaining notes are on the crystal's structure and ground state.", "r²SCAN puts the magnetic metals Cr, Fe and Co too low in energy beside many of their compounds, so one that has been made can seem unstable, most of all where that element is among its competing phases.", "A non-collinear magnetic order, of which none was calculated, may be lower.", "r²SCAN can give a metal moments that are too large, or that the real one lacks, and can choose the wrong order."], "caution": "The crystal's structure or ground state is in some doubt; see the notes after the results.", "values": {"replaces": "W", "heat_of_solution_from_its_element_eV": 1.7, "chemical_potential_of_the_replaced_atom_for_that_heat_from_its_element_eV": 0.0, "heat_of_solution_at_saturation_eV": 1.95, "change_of_volume_Å3_per_solute_atom": 4.0}, "structure": {"cell": {"a": 5.071, "c": 4.131}, "sites": [["W", "2c", "1/3", "2/3", 0.25], ["Co", "6h", 0.8373, 0.6746, 0.25]], "relaxed_in": "r²SCAN", "starting_structure": "a measured one from the Crystallography Open Database"}, "ground_state": {"method": "r²SCAN", "program": "dft", "energy_above_hull_meV_per_atom": 88, "magnetic_order": "antiferromagnetic"}, "notes_on_the_results": {"notes": ["Its heat of solution on W is 1.70 eV, counted from trigonal Te (space group P3_121). By these energies the host lies above a mixture of other phases, and so can't grow in equilibrium. The conditions that those would set stand in for its growth, with a chemical potential, counted from the element at 0 K, of 0.00 eV for W. The heat would be 2.23 eV on Co and 2.28 eV on Co. At saturation the heat on W is 1.95 eV, with chemical potentials, counted from the elements at 0 K, of −0.25 eV for Te and 0.00 eV for W, in equilibrium with elemental Co, elemental W and solid CoTe₂ from the Materials Project. The higher the heat at saturation, the less dissolves. The host lies 88 meV per atom above its competing phases of other formulas, and is taken as level with them for the chemical potentials, which is a convention: setting them by the host and some of those phases could move a heat by many times that much.", "With the Te on W, relaxing moves the nearest atoms: 12 Co by 0.04 Å outwards. The Te stays on the site, and as nearest neighbours has 12 Co at 2.56 to 2.59 Å. By the cell's stress and the host's bulk modulus, each atom of Te would swell the crystal by 4.0 Å³, or 34% of a mean atom's volume. For the fixed cell's strain, 0.01 eV has been taken off its energy there. The Te itself has next to no moment. The cell has a net moment of 0.11 μB.", "On Co the Te would change the volume by +10.6 Å³, and has 8 Co at 2.47 to 2.72 Å and 4 W at 2.68 to 2.78 Å. On Co it would change the volume by +9.7 Å³, and has 8 Co at 2.46 to 2.70 Å and 4 W at 2.71 to 2.78 Å.", "No site between the atoms was calculated. Each cell was relaxed again after the Te had been pushed 0.3 Å off its place, so that no symmetry could hold it. That gained no more than 0.02 eV. A lower form may still have been missed. Zero-point motion and the entropy of vibrations are left out.", "The remaining notes are on the crystal's structure and ground state.", "In its magnetic order, a distortion strains the crystal by up to 0.6% and shifts atoms by up to 0.01 Å, which is averaged out in the structure that is given."]}, "run_times": {"this_property": ["Choice of a supercell: 3 s on 16 vCPUs (AMD EPYC).", "r²SCAN single point, 3 runs (16 atoms, 864 k-points, spin-polarised): 26 to 31 s each on 16 vCPUs (AMD EPYC), summing to 86 s.", "r²SCAN single point, 3 runs (64 atoms, 6×6×6 k-mesh, spin-polarised): 5.3 to 7.1 min each on 32 vCPUs (AMD EPYC), summing to 18 min.", "r²SCAN relaxation in a fixed cell, 9 runs (64 atoms, 3×3×3 k-mesh, spin-polarised): from 3.0 min (5 steps) to 7.7 min (6 steps) on 16 vCPUs (AMD EPYC), summing to 40 min.", "Together these used 21 vCPU-hours.", "Its runs, timed or not, include those on the perfect crystal, but not any shared ones behind its elements' energies and its competing phases."]}}